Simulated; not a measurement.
{"property": "capture of carriers at a defect's level", "host": "α-Al₂O₃", "formula": "Al2O3", "space_group": "R-3c", "defect": "C on a site of Al next to Zn on a site of Al", "symbol": "C_Al–Zn_Al", "level": "(+3/+2)", "method": "Every value is calculated by DFT, and not measured, in our plane-wave PAW DFT code. Each is under its method's name: the screened hybrid HSE06; DD-r²SCAN, which is r²SCAN with a share of 1/ε∞ = 0.322 of unscreened exact exchange; the middle-range hybrid HISS; or plain r²SCAN, whose gap is too narrow. The cell has 190 sites, on r²SCAN's lattice, with one mean-value k-point and smooth cutoffs centred on 510 eV (HSE06 and HISS) and 540 eV (DD-r²SCAN and r²SCAN). Each charge's start came from a search of many sites, shapes and spins in r²SCAN and HSE06, on an earlier build. HSE06 relaxed those starts. To find two states that a downhill path joins, one charge's structure is then given the other charge and relaxed. Each method relaxed both states at those spins, and followed each along the line through the minima, with closed shells kept unpolarised. Lower electronic states were searched for at both minima's structures, and not at the other points. The points take a looser SCF tolerance than the default, which moved a test's energy by under 0.2 meV. Where the carrier leaves its orbital on the defect, the difference of the two curves is extended as a straight line. Levels have Kumagai and Oba's correction (Phys. Rev. B 89, 195205), and count from that method's own band edges. The ions beyond the cell are added, as a second vibration that a point charge displaces, to the relaxation energies, Huang–Rhys factors, light, barriers and cross-sections. Cross-sections follow Alkauskas, Yan and Van de Walle (Phys. Rev. B 90, 075202), on each method's anharmonic curves. All take HSE06's electron–phonon coupling with the bands within 26 meV of the edge, uncorrected for the cell's charge, and a point charge's Sommerfeld factor at HSE06's harmonic mean mass. That analysis is by our own code. There is no spin–orbit coupling, dispersion term, vibrational entropy or narrowing of the gap by vibrations.", "lab_check": {"result": "This kind missed most of the marks that were set before it was compared with measurements. Only its levels passed. The figures are HSE06's, mostly for Si, Ge and GaN, and no gate oxide or silicon nitride was checked.", "levels": "Passed in HSE06 and DD-r²SCAN, and missed in the other two. 55 of 57 were found, and missed by 0.13 eV on average (10% of the gap), and by up to 0.67. DD-r²SCAN's missed by 0.13, HISS's by 0.18 and r²SCAN's by 0.28. Differences within a host missed by 0.14 eV, which is 90% of their mean size, though those over 0.2 eV had the right sign in 93% of pairs. The only three in oxides (Ga₂O₃ and ZnO) were all about 0.4 eV too shallow (34 to 71% of their depth). HSE06's gaps of GaN and AlN are 8% too narrow, and the other hybrids' 5 to 16% too wide. Oxides' gaps may be further off.", "relaxation_energies": "Missed. 20 were too large by 0.17 eV on average (53% of the measured mean), as an offset and not a factor, and the other hybrids' were larger still. In GaN about 0.07 eV of that comes from how the measured ones are defined. Changes within a host were good to 28%, and those over 0.1 eV had the right sign in 96% of pairs. Ten phonon energies were 37% too low, largely as they leave out the ions beyond the cell.", "light": "Missed. All 16 energies were too low, by 0.45 eV on average (17%; DD-r²SCAN's missed by 12% and HISS's by 11%) and by up to 1.3 in ZnO, though changes over 0.2 eV within a host all had the right sign. Ten widths in GaN were within 11% on average, but their order was unreliable.", "cross_sections": "Missed badly. 30 of 44 got a value. The 16 that release under three times their relaxation energy were off by a median factor of 10, and by up to 10⁵. The other 14 were off by a median factor of about 6,000, and by up to 10¹⁰ or more, nearly all too low, as were all 7 at attractive centres.", "barriers": "Missed. The cross-sections' own had a value for only 11, which missed by 0.02 eV on average, or as much as their size. Of the 16 classical barriers on the curves, 8 were under 0.1 eV, and the rest were 0.12 to 2.3 eV. So a high barrier or a small cross-section here doesn't show that the real capture is slow."}, "known_error": "A random sample, of 69 levels of 25 defects, was repeated in HSE06 in a cell about twice as large, at one k-point. In gaps over 2 eV the levels moved by 0.3% of the gap on average, the relaxation energies by 1.5% of their mean and the barriers by 5% of theirs. In narrower gaps those were 1.3%, 7% and 27%, the last mostly in a few cases. Cross-sections typically moved under twofold, but at worst by over 10⁵ (in Ge). By the later, fuller set of those repeats, about one in nine distances between the minima, and one in seven Huang–Rhys factors, moved by 10% or more. Searching 26 crossings in all coordinates changed their barriers by about 20% of their mean, and lowered 5 by over 0.1 eV. In a small cell, VASP's HSE06 repeated 172 sums of the two relaxation energies to 0.3% of their mean in the wider gaps, and to 0.5% in the narrower. In one more it ended in another electronic state, and was 55% higher. A barrier that rests on an extended curve is rough. Searching 61 defects again, with three times the random moves, found a lower state at 7 of their 183 stable charges (4%).", "definitions": "Q is the mass-weighted distance along the straight line from the higher charge's minimum (x = 0) to the lower's (x = 1). A charge's relaxation energy is its energy at the other's structure above its own minimum. Its phonon energy is from the cell's curvature along Q about that minimum, and its Huang–Rhys factor counts the phonons in its relaxation. A barrier on the curves is the least classical energy at which the two states meet, with the carrier at its band's edge. Tunnelling or a crossing off the line can make a real activation energy far lower, and a repulsive centre's field adds to it. Marcus's is (released − λ)²/4λ, for the mean relaxation energy λ, where the two are within twofold. A capture is inverted if it releases more than the final charge's relaxation energy. Light's energies are vertical ones, between the level and that band's edge. They're given where they lie in the gap and both charges keep the carrier on the defect, and don't show that it glows. A width is at half height, for a Gaussian. It takes one vibration along the line for all those in the cell, and so is narrower than they would give wherever soft and stiff ones both take part. A cross-section is for direct capture by many phonons alone, into one final structure, and is the coefficient over √(3kT/m), with the density-of-states mass. It leaves out capture through excited or hydrogen-like states, other vibrations, Auger capture and light, so a real one can be far larger. The carrier is taken to be in its band, though many oxides trap holes by themselves. A host's atom between the sites, with an empty site beside it, has sometimes just swung aside by about 1 Å, with its bonds whole. A small v is a vacancy.", "notes_with_values_in_HSE06_unless_they_name_another_method": ["Some of these results are doubtful; see the notes after them."], "band_gap_eV": {"HSE06": 8.11, "DD-r²SCAN": 10.15, "HISS": 9.45, "r²SCAN": 7.15}, "level_above_valence_band_eV": {"HSE06": 0.4, "DD-r²SCAN": 1.47, "HISS": 0.93, "r²SCAN": -0.41}, "distance_between_the_minima_u½Å": {"HSE06": 1.45, "DD-r²SCAN": 1.53, "HISS": 1.53, "r²SCAN": 0.92}, "longest_move_of_an_atom_Å": {"HSE06": 0.15, "DD-r²SCAN": 0.17, "HISS": 0.17, "r²SCAN": 0.07}, "part_of_each_relaxation_energy_from_ions_beyond_the_cell_eV": 0.39, "states": [{"charge": 3, "net_spin_μB": 1, "structure_in_HSE06": "One C lies between the sites, with 3 O at 1.28 Å. One Zn lies between the sites, with 6 O at 1.88 to 2.33 Å. A 6-fold site of Al is empty, 1.25 Å from the C and 3.94 Å from the Zn. A 6-fold site of Al is empty, 1.40 Å from the C and 1.29 Å from the Zn. The two empty sites are 2.65 Å apart. Those two atoms are 2.70 Å apart."}, {"charge": 2, "net_spin_μB": 2, "structure_in_HSE06": "One C lies between the sites, with 3 O at 1.28 to 1.29 Å. One Zn lies between the sites, with 6 O at 1.88 to 2.33 Å. A 6-fold site of Al is empty, 1.25 Å from the C and 3.94 Å from the Zn. A 6-fold site of Al is empty, 1.40 Å from the C and 1.29 Å from the Zn. The two empty sites are 2.65 Å apart. Those two atoms are 2.69 Å apart."}], "electron_capture": {"reaction": "C_Al–Zn_Al(+3) + e⁻ → C_Al–Zn_Al(+2)", "centre": "attractive", "energy_released_eV": {"HSE06": 7.71, "DD-r²SCAN": 8.68, "HISS": 8.51, "r²SCAN": 7.56}}, "hole_capture": {"reaction": "C_Al–Zn_Al(+2) + h⁺ → C_Al–Zn_Al(+3)", "centre": "repulsive", "energy_released_eV": {"HSE06": 0.4, "DD-r²SCAN": 1.47, "HISS": 0.93, "r²SCAN": -0.41}}, "agreement_between_methods": {"the_level_lies": {"in the gap's lower half": "HSE06, DD-r²SCAN and HISS", "outside the gap": "r²SCAN"}}, "atoms_in_HSE06": {"bonds_and_near_distances_that_change_most_Å_from_+3_to_+2": ["Al2–O16 1.877 → 1.994", "Al1–O8 1.935 → 1.843", "O13–Al4 1.916 → 1.826", "Al2–O8 1.865 → 1.782", "Al1–O15 1.814 → 1.895", "O8–Al3 1.931 → 1.869"], "columns": "atom | place at x = 0, in Å from the defect's middle | move to x = 1, in Å | moments at x = 0 and 1, in μB | Bader charges likewise", "nearest_atoms": ["C1 | 0.00 0.00 -0.71 | 0.00 0.00 0.01 | 0.00 0.00 | 2.39 2.39", "Zn1 | 0.00 0.00 1.98 | 0.00 0.00 0.00 | 0.00 0.00 | 1.34 1.34", "O1 | -0.65 -1.11 -0.70 | -0.01 0.00 -0.01 | 0.00 0.01 | -1.40 -1.41", "O2 | 1.28 -0.01 -0.70 | -0.01 0.00 0.04 | 0.00 0.00 | -1.40 -1.40", "O3 | -0.64 1.12 -0.70 | -0.01 0.00 0.03 | 0.01 0.00 | -1.40 -1.41", "O4 | 1.00 -1.53 1.56 | 0.00 0.00 0.00 | 0.00 0.00 | -1.61 -1.62", "O5 | 0.83 1.64 1.56 | 0.00 0.01 0.01 | 0.00 0.00 | -1.61 -1.61", "O6 | -1.83 -0.10 1.56 | 0.00 0.00 0.00 | 0.00 0.00 | -1.61 -1.62", "O7 | 0.84 -1.69 -2.85 | 0.00 0.02 0.00 | -0.71 0.72 | -1.06 -1.06", "O8 | 1.04 1.58 -2.85 | -0.04 -0.13 -0.01 | 0.71 0.05 | -1.06 -1.66", "O9 | -1.89 0.11 -2.85 | 0.01 0.00 0.00 | 0.71 0.72 | -1.06 -1.06", "O10 | -0.73 -1.44 3.67 | 0.00 0.00 0.00 | 0.00 0.00 | -1.70 -1.70", "O11 | 1.61 0.09 3.67 | 0.00 0.00 0.00 | 0.00 0.00 | -1.70 -1.70", "O12 | -0.89 1.35 3.67 | 0.00 0.00 0.00 | 0.00 0.00 | -1.70 -1.70", "Al1 | 2.42 1.41 -1.50 | -0.08 0.02 -0.09 | 0.01 0.00 | 2.59 2.59", "Al2 | -0.05 2.83 -3.69 | 0.07 -0.10 0.08 | 0.01 0.00 | 2.59 2.59", "Al3 | 2.40 1.39 -4.21 | -0.05 0.01 0.07 | 0.01 0.00 | 2.59 2.59", "O13 | 3.06 2.65 -2.80 | 0.08 0.03 0.00 | 0.15 0.01 | -1.61 -1.72", "O14 | 0.76 -3.97 -2.80 | 0.00 0.00 0.00 | -0.15 0.13 | -1.61 -1.63", "O15 | 4.00 1.26 -0.62 | -0.03 0.00 -0.02 | 0.00 0.00 | -1.72 -1.72", "O16 | -0.73 4.02 -4.97 | 0.00 -0.02 0.02 | 0.00 0.00 | -1.72 -1.72", "Al4 | 4.77 2.75 -3.66 | -0.01 0.00 0.02 | 0.01 0.00 | 2.59 2.59"]}, "host_crystal": {"primitive_cell_Å": ["-4.7596 0.0000 0.0000", "2.3798 -4.1219 0.0000", "-2.3798 1.3740 4.3321"], "supercell_matrix": [[-2, -3, -1], [0, 2, -1], [3, 0, -1]], "nearest_image_Å": 12.7, "means_over_directions_in_r²SCAN": {"optical_permittivity": 3.1, "static_permittivity": 10.1, "mean_longitudinal_optical_phonon_meV": 108}, "masses_of_one_band_and_valley_in_HSE06": {"electron": {"density_of_states": 0.38, "harmonic_mean": 0.38}, "hole": {"density_of_states": 2.1, "harmonic_mean": 0.9}}}, "notes_on_the_results": {"notes_with_values_in_HSE06_unless_they_name_another_method": ["In C_Al–Zn_Al(+3), C has left its site.", "In C_Al–Zn_Al(+3), Zn has left its site.", "In the search for starts C_Al–Zn_Al(+3) had another spin within 0.1 eV, so its spin is undecided.", "In r²SCAN the search's lowest C_Al–Zn_Al(+3) had a net spin of 3 μB, but that method's values here are at HSE06's spin.", "C_Al–Zn_Al(+3) has opposed moments, and may be a broken-symmetry stand-in for its true spin state.", "This C_Al–Zn_Al(+2) lies 0.17 eV above the lowest that was found at that charge, and so is metastable. The level between the two charges' lowest states is at 0.23 eV from the valence band's edge.", "In C_Al–Zn_Al(+2), C has left its site.", "In C_Al–Zn_Al(+2), Zn has left its site.", "In HSE06, DD-r²SCAN, HISS and r²SCAN the carrier couldn't be followed, since in HSE06 another atom's moment also reverses between the two states, so there are no curves.", "In r²SCAN the level lies outside the gap, so one of the two charges would give up its carrier to a band."]}, "run_times": ["HSE06 relaxation and search for lower electronic states in our DFT code, 4 runs (190 atoms): 24 to 49 s each on one H100.", "HSE06 in our DFT code: both charges' relaxations, the points of both curves, and the searches for lower electronic states (190 atoms): 237 s on one H100.", "HSE06 relaxation of the perfect supercell, and band edges in the primitive cell, in our DFT code (190 atoms): 22 s on one H200.", "HSE06 electron–phonon couplings with the band edges in our DFT code (190 atoms): 75 s on one H100.", "DD-r²SCAN in our DFT code: both charges' relaxations, the points of both curves, and the searches for lower electronic states (190 atoms): 307 s on one H100.", "DD-r²SCAN relaxation of the perfect supercell, and band edges in the primitive cell, in our DFT code (190 atoms): 14 s on one H200.", "HISS in our DFT code: both charges' relaxations, the points of both curves, and the searches for lower electronic states (190 atoms): 313 s on one H100.", "HISS relaxation of the perfect supercell, and band edges in the primitive cell, in our DFT code (190 atoms): 28 s on one H200.", "r²SCAN in our DFT code: both charges' relaxations, the points of both curves, and the searches for lower electronic states (190 atoms): 1,005 s on 32 vCPUs (Intel Xeon 6975P-C).", "r²SCAN relaxation of the perfect supercell, and band edges in the primitive cell, in our DFT code (190 atoms): 12 s on 32 vCPUs (AMD EPYC)."]}